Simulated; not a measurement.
{"formula": "HfZr2Ni3PdAs4", "space_group": "Pm", "property": "orbital make-up of the electronic states", "method": {"name": "r²SCAN, with Löwdin's projections of the states", "program": "our DFT code", "known_error": "In our tests on 61 crystals, our DFT code and VASP agreed within 0.05 eV on a centre and 1 point on a share nine times in ten, but another choice of orbitals often changes a share by 10 to 60% of itself, and typically moves a centre by 0.1 eV, or by 0.3 for an early metal's d and 0.7 for a metal's p."}, "notes": ["Our DFT code projects the states on free atoms' orbitals, made orthogonal by Löwdin's method, and our own script averages over energy, so counts and shares are approximate.", "A shell's centre is the mean energy of the middle 80% of its filled states, over all its element's atoms, and its marks are the means around their 10% and 90% points. Its count includes its share of the bonds, so a formally empty shell has one too.", "Energies are from the Fermi level, and states are counted down to −12 eV, or −17 for Hf 5d, Zr 4d, As 4s and As 4p. A shell may have gaps between its marks, so its centre is a mean and needn't be a level. Weight in a distant band can pull a mark far out, and the centre too.", "Densities of states are of both spins, and are converged to about 5%, except beside narrow peaks and in dips. Those at the Fermi level are averaged over about 0.1 eV, so beside a steep edge they take in its tail.", "The rest of the states lies in shells that aren't named, such as most elements' outer s, or in no orbital, as between the atoms. Most metals' empty p shells aren't projected on, so their neighbours' counts and shares take in part of that weight.", "These states are calculated without spin–orbit coupling, which would split Hf 5d."], "structure": {"cell": {"a": 6.451, "b": 3.827, "c": 7.4, "beta": 90.73}, "sites": [["Hf", "1a", 0, 0, 0], ["Zr", "1b", 0.0566, 0.5, 0.3698], ["Zr", "1b", 0.5568, 0.5, 0.5058], ["Ni", "1a", 0.3845, 0, 0.2417], ["Ni", "1a", 0.8846, 0, 0.6278], ["Ni", "1b", 0.679, 0.5, 0.1274], ["Pd", "1b", 0.1546, 0.5, 0.7535], ["As", "1a", 0.2742, 0, 0.5577], ["As", "1a", 0.7599, 0, 0.3068], ["As", "1b", 0.305, 0.5, 0.069], ["As", "1b", 0.7568, 0.5, 0.8159]], "relaxed_in": "r²SCAN", "starting_structure": "a calculated one from the Open Quantum Materials Database"}, "values": {"filled_shells": {"Hf 5d": {"electrons_per_atom": 3.0, "centre_eV": -3.19, "lower_mark_eV": null, "upper_mark_eV": -0.8}, "Zr 4d": {"electrons_per_atom": 3.2, "centre_eV": -3.02, "lower_mark_eV": null, "upper_mark_eV": -0.7}, "Ni 3d": {"electrons_per_atom": 8.9, "centre_eV": -2.13, "lower_mark_eV": -3.9, "upper_mark_eV": -0.9}, "Pd 4d": {"electrons_per_atom": 9.2, "centre_eV": -3.91, "lower_mark_eV": -5.7, "upper_mark_eV": -1.9}, "As 4s": {"electrons_per_atom": 1.5, "centre_eV": -12.18, "lower_mark_eV": -13.0, "upper_mark_eV": -8.3}, "As 4p": {"electrons_per_atom": 3.8, "centre_eV": -4.33, "lower_mark_eV": -6.4, "upper_mark_eV": -1.4}}, "states_at_the_fermi_level_per_eV_per_atom": 0.13, "mean_states_per_eV_per_atom_in_ranges_from_the_fermi_level": {"−1.5 to 0 eV": 0.66, "−0.3 to 0 eV": 0.16, "0 to 0.3 eV": 0.42, "0 to 1.5 eV": 0.48}, "shares_at_the_fermi_level_percent": {"Ni 3d": 33, "Zr 4d": 28, "As 4p": 18, "Hf 5d": 12, "Pd 4d": 4, "As 4s": 1, "the rest": 4}, "states_at_the_fermi_level_per_eV_per_atom_of_its_element": {"Hf 5d": 0.18, "Zr 4d": 0.2, "Ni 3d": 0.16, "Pd 4d": 0.064, "As 4s": 0.004, "As 4p": 0.065}}, "ground_state": {"method": "r²SCAN", "program": "our DFT code", "energy_above_hull_meV_per_atom": 50, "magnetic_order": "none"}, "notes_on_the_results": {"notes": ["Part of Hf 5d lies far down, among the s bands, which pull its lower mark down to −8.4 eV, so that isn't given as a value.", "Part of Zr 4d lies far down, among the s bands, which pull its lower mark down to −7.9 eV, so that isn't given as a value.", "Within 1.5 eV of the Fermi level the density of states, per eV and atom and averaged over about 0.1 eV, is highest (1.02) at the lower end of that range. Within 1.5 eV of the Fermi level it is lowest (0.12) at −0.05 eV."]}, "run_times": {"this_property": ["Our DFT code, r²SCAN single point with density of states (11 atoms, 270 k-points, 1,530-point k-mesh for the density of states): 3.5 min on 16 vCPUs (Intel Xeon)."]}}